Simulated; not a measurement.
{"formula": "PrOsPO", "space_group": "P4/nmm", "property": "Mössbauer parameters", "of": {"nucleus": "189Os"}, "method": {"name": "r²SCAN", "program": "our DFT code", "known_error": "These runs use's own PAW data, which differ from the ground state's."}, "notes": ["The parameters are for atoms at rest. Velocities are for the γ ray of 36.2 keV. The coupling is eQVzz, for the ground level's tabulated quadrupole moment Q of +860 mb (Stone, IAEA, INDC(NDS)-0833, 2021).", "The isomer shift is against a source of ¹⁸⁹Ir, from the density at the nucleus by a straight line that is fitted to the measured shifts of 5 sites. So few sites, none of them in an alloy, make the known error itself unsure, and three of them are complex ions, which we calculated in salts of our own choice. We haven't compared this nucleus's calculated couplings with measured ones. Any hyperfine field from the 4f moments of Pr is left out.", "Spin–orbit coupling is left out, which can move the gradients at and beside Os. In our tests it moved some heavy elements' by next to nothing, and Bi's in Bi₂Se₃ by over half.", "The remaining notes are on the crystal's structure and ground state.", "Pr is calculated as trivalent, with its 4f electrons held in the core, so their moment and levels are left out. Its PAW file is pslibrary's, regenerated with an added f projector that was set by agreement with VASP.", "The ground state's values with spin–orbit coupling are our DFT code's without it, plus the changes that VASP finds in r²SCAN, since our DFT code can't add it with our PAW files that hold 4f electrons in the core."], "structure": {"origin_choice": 2, "cell": {"a": 4.047, "c": 8.387}, "sites": [["Pr", "2c", 0.25, 0.25, 0.3562], ["Os", "2a", 0.75, 0.25, 0], ["P", "2c", 0.25, 0.25, 0.8595], ["O", "2b", 0.75, 0.25, 0.5]], "relaxed_in": "r²SCAN", "starting_structure": "a calculated one from the Materials Project"}, "values": {"sites": {"Os": {"isomer_shift_mm_per_s": 0.51, "quadrupole_coupling_mm_per_s": 15.59, "Vzz_1e21_V_per_m2": 21.9, "asymmetry": 0, "Vzz_axis": "along c"}}}, "ground_state": {"method": "r²SCAN", "program": "our DFT code", "energy_above_hull_meV_per_atom": 0, "magnetic_order_without_4f_moments": "none"}, "notes_on_the_results": {"notes": ["By Löwdin's projections in our DFT code, Os's d orbitals hold 7.28 electrons, and dxy + dx²−y² − (dxz + dyz)/2 − dz² is −0.31, with z along the axis of Vzz. These counts move charge from anions to cations, so they compare only between sites with like neighbours, and to about 0.03 electron. A positive imbalance makes Vzz more positive, but uneven p orbitals, which aren't counted, often outweigh it."]}, "run_times": {"this_property": ["Our DFT code, r²SCAN single point with electric field gradients (8 atoms, 2,744 k-points): 62 s on 4 vCPUs (Intel Xeon).", "Our DFT code, r²SCAN single point with electric field gradients on a coarser k-mesh as a check (8 atoms, 1,280 k-points): 17 s on 4 vCPUs (Intel Xeon).", "Our DFT code, r²SCAN single point (8 atoms, 576 k-points): 11 s on 4 vCPUs (AMD EPYC).", "Together these used 6.0 vCPU-minutes."]}}